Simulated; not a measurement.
{"formula": "CdPuO4", "space_group": "Cmmm", "property": "effective masses", "method": {"name": "r²SCAN without spin–orbit coupling or phonons, as the bare bands' conductivity masses, averaged over each edge's carriers at 300 K", "program": "The DFT code and BoltzTraP2 26.3.1", "known_error": "We have no test on magnets or on bands as narrow as its electrons', whose masses depend strongly on the functional, and whose real carriers often hop as small polarons."}, "notes": ["A carrier's mass is the harmonic mean over directions.", "The distance to the next band is the least at one k-point, among the states within 0.1 eV of the edge.", "The masses are averaged over magnetic domains.", "The moments are held in their order, which a real crystal may have lost at 300 K. Another order, even of nearly the same energy, can halve or double a heavy mass.", "Values are capped at 50 mₑ. A heavier mass is only rough, and the interpolation's noise can make it far too light.", "In reality an actinide's 5f bands are much changed by spin–orbit coupling and by correlation, which are left out, so the figures for any edge that is made of them are only a rough guide.", "The remaining notes are on the crystal's structure and ground state.", "A partly filled 5f shell has several states in r²SCAN, and a calculation can end in one that is up to 0.1 eV per atom above the lowest, with another gap and another ranking of the magnetic orders.", "r²SCAN puts the filled 5f levels of plutonium too high and the empty ones too low, so the real gap may be much wider than r²SCAN's, as it was by 1.5 to 2 eV in our tests of three dioxides.", "r²SCAN can choose the wrong magnetic order, or give one to a crystal that really has none."], "caution": "Some of these results are doubtful; see the notes after them.", "structure": {"cell": {"a": 6.846, "b": 6.991, "c": 3.499}, "sites": [["Cd", "2a", 0, 0, 0], ["Pu", "2c", 0.5, 0, 0.5], ["O", "4h", 0.2228, 0, 0.5], ["O", "4i", 0, 0.3158, 0]], "relaxed_in": "r²SCAN", "starting_structure": "a calculated one, made by putting other elements into a structure from the Materials Project or the Crystallography Open Database and relaxing it with the learned potential PET-OMat"}, "values": {"electron_mass_mₑ": 3.6, "electron_masses_by_direction_mₑ": {"along c": 1.2, "along b": "over 50", "along a": "over 50"}, "electron_density_of_states_mass_mₑ": 17, "effective_density_of_conduction_states_at_300_K_per_cm3": 1.7e+21, "distance_to_the_next_conduction_band_of_its_spin_eV": 0.31, "hole_mass_mₑ": 2.2, "hole_masses_by_direction_mₑ": {"along c": 0.78, "along b": 30, "along a": 31}, "hole_density_of_states_mass_mₑ": 8.3, "effective_density_of_valence_states_at_300_K_per_cm3": 6e+20, "distance_to_the_next_valence_band_of_its_spin_eV": 0.6}, "ground_state": {"method": "r²SCAN", "program": "dft", "energy_above_hull_meV_per_atom": 0, "magnetic_order": "antiferromagnetic"}, "notes_on_the_results": {"notes": ["Electrons: 1.23 mₑ along c, 190 along b and 200 along a, with a harmonic mean of 3.65. Their density-of-states mass, with all bands and valleys, is 16.9 mₑ. At the edge's own wavevector, the next band of its spin lies 0.63 eV higher. Among the states within 0.1 eV of the edge, that vertical distance falls to about 0.31 eV.", "The gap of these bands, 0.73 eV, is well under HSE06's, 2.41, so their edges may be other states than the real ones, or have other shapes.", "The magnetic cell is twice as large as the crystal's primitive cell. That folds the bands, so the next band can be the same one, brought from another wavevector.", "The remaining notes are on the crystal's structure and ground state.", "The ground state's moments on plutonium are the spins alone, without the orbital moments that spin–orbit coupling brings. The real moments on plutonium, and their order, may be quite different, or they may vanish.", "In its magnetic order, a distortion strains the crystal by up to 0.5% and shifts atoms by up to 0.06 Å, which is averaged out in the structure that is given."]}, "run_times": {"this_property": ["r²SCAN single point with band energies, 6 runs (12 atoms, 224 k-points, spin-polarised): from 12 s (bands at 1 k-point) to 58 s (bands at 293 k-points) on 16 vCPUs, summing to 3.0 min.", "BoltzTraP2, band interpolation and Boltzmann transport (12 atoms, 6 bands, 605 irreducible k-points): 7 s on 4 vCPUs (AMD EPYC).", "Together these used 48 vCPU-minutes."]}}